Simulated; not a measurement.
{"series": "interstitial O in a stack of Al₂O₃ on In₀.₅Ga₀.₅As(110), by its depth at interface 1, the upper (110) face of In₀.₅Ga₀.₅As under Al₂O₃", "what_changes": "its depth, and with it the local bonds and strain, and the potential of any built-in field, which in a glass is an accident of this small cell", "about": "These values are gathered from the members' own records, and the series may have further members that aren't given here. A pair of members is compared in the methods that have both. The methods disagree on it if two put it in opposite orders, each by more than any stated margin, and it's otherwise too close to tell if one is within that margin. Signs are counted likewise. A percentage is null where the mean size is within the margin. Agreement between methods doesn't show that they're right.", "quantities": [{"quantity": "the formation energy of charge 0, in eV, with atoms exchanged with their elements"}, {"quantity": "the formation energy of charge −1, in eV, with atoms exchanged with their elements and the Fermi level at the valence edge of In₀.₅Ga₀.₅As"}, {"quantity": "the level −1/−2, in eV over the valence edge of In₀.₅Ga₀.₅As", "methods_and_checks": ["Plane-wave PAW DFT, with waves that fade out about a cutoff of 510 eV and end at 561, the one k-point (¼, ¼, ¼) and 0.01 eV of Gaussian smearing. The meta-GGA r²SCAN and the screened hybrid HSE06 each relaxed all the atoms, at a fixed lattice. Each cell is a periodic stack of 200 to 350 atoms or so, and a charge's images are corrected for in a model of layered dielectrics. Each charge has the lowest form that a search found near that site with the charge kept at the defect. Where a level lies outside the stack's gap, one of its charges is only metastable, and may lie several eV over a form that gives its carrier to the bands. A layer's band edges are calculated apart, in the same functional on a k-mesh, and lined up by the potential at its inner atoms. They are the bulk material's, and lack a thin layer's confinement, though a monolayer's are those of the lone sheet. A crystal's have r²SCAN's shift from spin–orbit coupling, which nothing else has, and a glass's lie in the tails of its bands. Against 10 measured levels of dangling bonds at Si and SiC under SiO₂, HSE06 was 0.58 eV off on average (28% of the gap). That failed our check, as it did no better between like cases than predicting no change. On Si its +1/0 levels were on average 0.31 eV too low (28%), and its 0/−1 levels 0.13 eV too high (12%). On SiC those of a C adatom over a second-layer C, which may not be the measured centre, were 2.01 eV too high (62%). Against 46 measured levels of main-group defects in bulk crystals, placed in the middle of such stacks' channels, HSE06 gave a value for 43, and was 0.13 eV off on average (7% of the gap). That missed our marks, but beat predicting no change between like cases. Against 24 measured levels of transition metals placed likewise, HSE06 was 0.18 eV off on average (13% of the gap). That passed our check. Against 9 measured levels in insulators, which are less surely assigned, HSE06 gave a value for 7, and was 0.54 eV off on average (8% of the insulator's calculated gap), mostly too low. That missed our marks, but beat predicting no change between like cases. Against 36 measured valence offsets at insulators, HSE06 was 0.73 eV off on average (36% of their size), mostly too low. That missed our marks, but beat predicting no change between like cases. HSE06's isotropic hyperfine couplings were a median of 22% from 9 measured ones. That missed our marks, but beat predicting no change between like cases. On Al₂O₃ on In₀.₅Ga₀.₅As(110): Its faces' As was allowed to bond to the film's metal but not to O, which sets a large dipole. Six As and two Ga atoms there are threefold. In HSE06 the film's bands, and probably its defects' levels with them, lie 1.5 eV lower against the channel than on a cation-terminated (001) face, and the barrier for electrons is 1.2 eV in place of 2.8. Measured barriers are nearer the latter."], "members": [{"member": "in charge −1, 2.8 Å into the In₀.₅Ga₀.₅As from interface 1, the upper (110) face of In₀.₅Ga₀.₅As under Al₂O₃; in charge −2, 2.7 Å into the In₀.₅Ga₀.₅As from interface 1, the upper (110) face of In₀.₅Ga₀.₅As under Al₂O₃ (started beside As95)", "note": "In HSE06 these two charges are never the lowest together. In HSE06's charge −1 and −2 the stack has rebonded well beyond the defect, and an atom over 5 Å away has moved by over 1 Å. Its energy and levels include that rearrangement.", "HISS": 0.52, "TASK": 0.26}, {"member": "in charge −1, 0.4 Å into the amorphous Al₂O₃ from interface 1, the upper (110) face of In₀.₅Ga₀.₅As under Al₂O₃; in charge −2, 2.4 Å into the amorphous Al₂O₃ from interface 1, the upper (110) face of In₀.₅Ga₀.₅As under Al₂O₃ (started beside O114)", "note": "In HSE06 these two charges are never the lowest together. In HSE06's charge 0, −1 and −2 the stack has rebonded well beyond the defect, and an atom over 5 Å away has moved by over 1 Å. Its energy and levels include that rearrangement. A cell of twice the area moves HSE06's energy of charge 0 by +0.18 eV and −2 by -0.53 eV, so the values aren't converged to better than that. In a cell of twice the area, charge −2 relaxed to other bonds, which is part of its change there."}]}, {"quantity": "the formation energy of charge −2, in eV, with atoms exchanged with their elements and the Fermi level at the valence edge of In₀.₅Ga₀.₅As"}, {"quantity": "the level 0/−1, in eV over the valence edge of In₀.₅Ga₀.₅As", "methods_and_checks": ["Plane-wave PAW DFT, with waves that fade out about a cutoff of 510 eV and end at 561, the one k-point (¼, ¼, ¼) and 0.01 eV of Gaussian smearing. The meta-GGA r²SCAN and the screened hybrid HSE06 each relaxed all the atoms, at a fixed lattice. Each cell is a periodic stack of 200 to 350 atoms or so, and a charge's images are corrected for in a model of layered dielectrics. Each charge has the lowest form that a search found near that site with the charge kept at the defect. Where a level lies outside the stack's gap, one of its charges is only metastable, and may lie several eV over a form that gives its carrier to the bands. A layer's band edges are calculated apart, in the same functional on a k-mesh, and lined up by the potential at its inner atoms. They are the bulk material's, and lack a thin layer's confinement, though a monolayer's are those of the lone sheet. A crystal's have r²SCAN's shift from spin–orbit coupling, which nothing else has, and a glass's lie in the tails of its bands. Against 10 measured levels of dangling bonds at Si and SiC under SiO₂, HSE06 was 0.58 eV off on average (28% of the gap). That failed our check, as it did no better between like cases than predicting no change. On Si its +1/0 levels were on average 0.31 eV too low (28%), and its 0/−1 levels 0.13 eV too high (12%). On SiC those of a C adatom over a second-layer C, which may not be the measured centre, were 2.01 eV too high (62%). Against 46 measured levels of main-group defects in bulk crystals, placed in the middle of such stacks' channels, HSE06 gave a value for 43, and was 0.13 eV off on average (7% of the gap). That missed our marks, but beat predicting no change between like cases. Against 24 measured levels of transition metals placed likewise, HSE06 was 0.18 eV off on average (13% of the gap). That passed our check. Against 9 measured levels in insulators, which are less surely assigned, HSE06 gave a value for 7, and was 0.54 eV off on average (8% of the insulator's calculated gap), mostly too low. That missed our marks, but beat predicting no change between like cases. Against 36 measured valence offsets at insulators, HSE06 was 0.73 eV off on average (36% of their size), mostly too low. That missed our marks, but beat predicting no change between like cases. HSE06's isotropic hyperfine couplings were a median of 22% from 9 measured ones. That missed our marks, but beat predicting no change between like cases. On Al₂O₃ on In₀.₅Ga₀.₅As(110): Its faces' As was allowed to bond to the film's metal but not to O, which sets a large dipole. Six As and two Ga atoms there are threefold. In HSE06 the film's bands, and probably its defects' levels with them, lie 1.5 eV lower against the channel than on a cation-terminated (001) face, and the barrier for electrons is 1.2 eV in place of 2.8. Measured barriers are nearer the latter."], "members": [{"member": "in charge 0, 0.9 Å into the In₀.₅Ga₀.₅As from interface 1, the upper (110) face of In₀.₅Ga₀.₅As under Al₂O₃; in charge −1, 2.8 Å into the In₀.₅Ga₀.₅As from interface 1, the upper (110) face of In₀.₅Ga₀.₅As under Al₂O₃ (started beside As95)", "note": "In HSE06 these two charges are never the lowest together. In HSE06's charge −1 and −2 the stack has rebonded well beyond the defect, and an atom over 5 Å away has moved by over 1 Å. Its energy and levels include that rearrangement.", "HSE06": 1.47, "HISS": 1.85, "TASK": 1.18, "r²SCAN": 0.97}, {"member": "in charge 0, 0.2 Å into the amorphous Al₂O₃ from interface 1, the upper (110) face of In₀.₅Ga₀.₅As under Al₂O₃; in charge −1, 0.4 Å into the amorphous Al₂O₃ from interface 1, the upper (110) face of In₀.₅Ga₀.₅As under Al₂O₃ (started beside O114)", "note": "In HSE06 these two charges are never the lowest together. In HSE06's charge 0, −1 and −2 the stack has rebonded well beyond the defect, and an atom over 5 Å away has moved by over 1 Å. Its energy and levels include that rearrangement. A cell of twice the area moves HSE06's energy of charge 0 by +0.18 eV and −2 by -0.53 eV, so the values aren't converged to better than that. In a cell of twice the area, charge −2 relaxed to other bonds, which is part of its change there.", "HSE06": 1.42, "HISS": 1.54, "TASK": 1.33, "r²SCAN": 1.1}], "agreement": {"margin": 0.05, "HISS against HSE06": {"on_each_member's_sign": {"agree": 2, "disagree": 0}, "on_each_pair's_order": {"agree": 0, "disagree": 0, "too_close_to_tell": 1}, "mean_difference": 0.25, "mean_absolute_difference_as_percent_of_the_mean_size": 17.3, "mean_absolute_difference_in_changes_between_members_as_percent_of_their_mean_size": 520.0}, "TASK against HSE06": {"on_each_member's_sign": {"agree": 2, "disagree": 0}, "on_each_pair's_order": {"agree": 0, "disagree": 0, "too_close_to_tell": 1}, "mean_difference": -0.19, "mean_absolute_difference_as_percent_of_the_mean_size": 13.1, "mean_absolute_difference_in_changes_between_members_as_percent_of_their_mean_size": 400.0}, "r²SCAN against HSE06": {"on_each_member's_sign": {"agree": 2, "disagree": 0}, "on_each_pair's_order": {"agree": 0, "disagree": 0, "too_close_to_tell": 1}, "mean_absolute_difference_as_percent_of_the_mean_size": 28.4, "mean_absolute_difference_in_changes_between_members_as_percent_of_their_mean_size": 360.0}}}, {"quantity": "the level 0/−2, in eV over the valence edge of In₀.₅Ga₀.₅As", "methods_and_checks": ["Plane-wave PAW DFT, with waves that fade out about a cutoff of 510 eV and end at 561, the one k-point (¼, ¼, ¼) and 0.01 eV of Gaussian smearing. The meta-GGA r²SCAN and the screened hybrid HSE06 each relaxed all the atoms, at a fixed lattice. Each cell is a periodic stack of 200 to 350 atoms or so, and a charge's images are corrected for in a model of layered dielectrics. Each charge has the lowest form that a search found near that site with the charge kept at the defect. Where a level lies outside the stack's gap, one of its charges is only metastable, and may lie several eV over a form that gives its carrier to the bands. A layer's band edges are calculated apart, in the same functional on a k-mesh, and lined up by the potential at its inner atoms. They are the bulk material's, and lack a thin layer's confinement, though a monolayer's are those of the lone sheet. A crystal's have r²SCAN's shift from spin–orbit coupling, which nothing else has, and a glass's lie in the tails of its bands. Against 10 measured levels of dangling bonds at Si and SiC under SiO₂, HSE06 was 0.58 eV off on average (28% of the gap). That failed our check, as it did no better between like cases than predicting no change. On Si its +1/0 levels were on average 0.31 eV too low (28%), and its 0/−1 levels 0.13 eV too high (12%). On SiC those of a C adatom over a second-layer C, which may not be the measured centre, were 2.01 eV too high (62%). Against 46 measured levels of main-group defects in bulk crystals, placed in the middle of such stacks' channels, HSE06 gave a value for 43, and was 0.13 eV off on average (7% of the gap). That missed our marks, but beat predicting no change between like cases. Against 24 measured levels of transition metals placed likewise, HSE06 was 0.18 eV off on average (13% of the gap). That passed our check. Against 9 measured levels in insulators, which are less surely assigned, HSE06 gave a value for 7, and was 0.54 eV off on average (8% of the insulator's calculated gap), mostly too low. That missed our marks, but beat predicting no change between like cases. Against 36 measured valence offsets at insulators, HSE06 was 0.73 eV off on average (36% of their size), mostly too low. That missed our marks, but beat predicting no change between like cases. HSE06's isotropic hyperfine couplings were a median of 22% from 9 measured ones. That missed our marks, but beat predicting no change between like cases. On Al₂O₃ on In₀.₅Ga₀.₅As(110): Its faces' As was allowed to bond to the film's metal but not to O, which sets a large dipole. Six As and two Ga atoms there are threefold. In HSE06 the film's bands, and probably its defects' levels with them, lie 1.5 eV lower against the channel than on a cation-terminated (001) face, and the barrier for electrons is 1.2 eV in place of 2.8. Measured barriers are nearer the latter."], "members": [{"member": "in charge 0, 0.9 Å into the In₀.₅Ga₀.₅As from interface 1, the upper (110) face of In₀.₅Ga₀.₅As under Al₂O₃; in charge −2, 2.7 Å into the In₀.₅Ga₀.₅As from interface 1, the upper (110) face of In₀.₅Ga₀.₅As under Al₂O₃ (started beside As95)", "note": "In HSE06's charge −1 and −2 the stack has rebonded well beyond the defect, and an atom over 5 Å away has moved by over 1 Å. Its energy and levels include that rearrangement.", "HSE06": 0.94, "HISS": 1.18, "TASK": 0.72, "r²SCAN": 0.6}, {"member": "in charge 0, 0.3 Å into the amorphous Al₂O₃ from interface 1, the upper (110) face of In₀.₅Ga₀.₅As under Al₂O₃; in charge −2, 2.3 Å into the amorphous Al₂O₃ from interface 1, the upper (110) face of In₀.₅Ga₀.₅As under Al₂O₃ (started beside O180)", "note": "In HSE06's charge 0 the stack has rebonded well beyond the defect, and an atom over 5 Å away has moved by over 1 Å. Its energy and levels include that rearrangement.", "HSE06": 0.02, "HISS": 0.19, "TASK": -0.22, "r²SCAN": -0.25}, {"member": "in charge 0, 0.2 Å into the amorphous Al₂O₃ from interface 1, the upper (110) face of In₀.₅Ga₀.₅As under Al₂O₃; in charge −2, 2.4 Å into the amorphous Al₂O₃ from interface 1, the upper (110) face of In₀.₅Ga₀.₅As under Al₂O₃ (started beside As97)", "note": "In HSE06's charge −2 the stack has rebonded well beyond the defect, and an atom over 5 Å away has moved by over 1 Å. Its energy and levels include that rearrangement. In HSE06's charge −2 the atoms that have moved or rebonded reach nearly or right across the cell, so that form may need its own periodic images. A cell of twice the area gave no check of it.", "HISS": -0.03}, {"member": "in charge 0, 0.2 Å into the amorphous Al₂O₃ from interface 1, the upper (110) face of In₀.₅Ga₀.₅As under Al₂O₃; in charge −2, 2.4 Å into the amorphous Al₂O₃ from interface 1, the upper (110) face of In₀.₅Ga₀.₅As under Al₂O₃ (started beside O114)", "note": "In HSE06's charge 0, −1 and −2 the stack has rebonded well beyond the defect, and an atom over 5 Å away has moved by over 1 Å. Its energy and levels include that rearrangement. A cell of twice the area moves HSE06's energy of charge 0 by +0.18 eV and −2 by -0.53 eV, so the values aren't converged to better than that. In a cell of twice the area, charge −2 relaxed to other bonds, which is part of its change there.", "HSE06": 0.03, "HISS": 0.08}, {"member": "in charge 0, 2.2 Å into the amorphous Al₂O₃ from interface 1, the upper (110) face of In₀.₅Ga₀.₅As under Al₂O₃; in charge −2, 2.3 Å into the amorphous Al₂O₃ from interface 1, the upper (110) face of In₀.₅Ga₀.₅As under Al₂O₃ (started beside O193)", "note": "In HSE06 these atoms have left their sites in the clean stack, by up to 1.8 Å: in charge +2, +1 and 0, O217. The energies and levels of such a charge include that rearrangement. In HSE06's charge +2, +1 and 0 the stack has rebonded well beyond the defect, and an atom over 5 Å away has moved by over 1 Å. Its energy and levels include that rearrangement. A cell of twice the area moves HSE06's energy of charge +2 by +0.44 eV and −2 by -0.35 eV, so the values aren't converged to better than that. In a cell of twice the area, charge 0 relaxed to other bonds, which is part of its change there. "}]}, {"quantity": "the formation energy of charge +1, in eV, with atoms exchanged with their elements and the Fermi level at the valence edge of In₀.₅Ga₀.₅As"}, {"quantity": "the level +1/0, in eV over the valence edge of In₀.₅Ga₀.₅As", "methods_and_checks": ["Plane-wave PAW DFT, with waves that fade out about a cutoff of 510 eV and end at 561, the one k-point (¼, ¼, ¼) and 0.01 eV of Gaussian smearing. The meta-GGA r²SCAN and the screened hybrid HSE06 each relaxed all the atoms, at a fixed lattice. Each cell is a periodic stack of 200 to 350 atoms or so, and a charge's images are corrected for in a model of layered dielectrics. Each charge has the lowest form that a search found near that site with the charge kept at the defect. Where a level lies outside the stack's gap, one of its charges is only metastable, and may lie several eV over a form that gives its carrier to the bands. A layer's band edges are calculated apart, in the same functional on a k-mesh, and lined up by the potential at its inner atoms. They are the bulk material's, and lack a thin layer's confinement, though a monolayer's are those of the lone sheet. A crystal's have r²SCAN's shift from spin–orbit coupling, which nothing else has, and a glass's lie in the tails of its bands. Against 10 measured levels of dangling bonds at Si and SiC under SiO₂, HSE06 was 0.58 eV off on average (28% of the gap). That failed our check, as it did no better between like cases than predicting no change. On Si its +1/0 levels were on average 0.31 eV too low (28%), and its 0/−1 levels 0.13 eV too high (12%). On SiC those of a C adatom over a second-layer C, which may not be the measured centre, were 2.01 eV too high (62%). Against 46 measured levels of main-group defects in bulk crystals, placed in the middle of such stacks' channels, HSE06 gave a value for 43, and was 0.13 eV off on average (7% of the gap). That missed our marks, but beat predicting no change between like cases. Against 24 measured levels of transition metals placed likewise, HSE06 was 0.18 eV off on average (13% of the gap). That passed our check. Against 9 measured levels in insulators, which are less surely assigned, HSE06 gave a value for 7, and was 0.54 eV off on average (8% of the insulator's calculated gap), mostly too low. That missed our marks, but beat predicting no change between like cases. Against 36 measured valence offsets at insulators, HSE06 was 0.73 eV off on average (36% of their size), mostly too low. That missed our marks, but beat predicting no change between like cases. HSE06's isotropic hyperfine couplings were a median of 22% from 9 measured ones. That missed our marks, but beat predicting no change between like cases. On Al₂O₃ on In₀.₅Ga₀.₅As(110): Its faces' As was allowed to bond to the film's metal but not to O, which sets a large dipole. Six As and two Ga atoms there are threefold. In HSE06 the film's bands, and probably its defects' levels with them, lie 1.5 eV lower against the channel than on a cation-terminated (001) face, and the barrier for electrons is 1.2 eV in place of 2.8. Measured barriers are nearer the latter."], "members": [{"member": "in charge +1, 1.2 Å into the In₀.₅Ga₀.₅As from interface 1, the upper (110) face of In₀.₅Ga₀.₅As under Al₂O₃; in charge 0, 0.9 Å into the In₀.₅Ga₀.₅As from interface 1, the upper (110) face of In₀.₅Ga₀.₅As under Al₂O₃ (started beside As95)", "note": "In HSE06's charge −1 and −2 the stack has rebonded well beyond the defect, and an atom over 5 Å away has moved by over 1 Å. Its energy and levels include that rearrangement.", "HSE06": 0.05, "HISS": 0.19, "TASK": -0.02}, {"member": "in charge +1, 0.4 Å into the amorphous Al₂O₃ from interface 1, the upper (110) face of In₀.₅Ga₀.₅As under Al₂O₃; in charge 0, 2.2 Å into the amorphous Al₂O₃ from interface 1, the upper (110) face of In₀.₅Ga₀.₅As under Al₂O₃ (started beside O193)", "note": "In HSE06 these two charges are never the lowest together. In HSE06 these atoms have left their sites in the clean stack, by up to 1.8 Å: in charge +2, +1 and 0, O217. The energies and levels of such a charge include that rearrangement. In HSE06's charge +2, +1 and 0 the stack has rebonded well beyond the defect, and an atom over 5 Å away has moved by over 1 Å. Its energy and levels include that rearrangement. A cell of twice the area moves HSE06's energy of charge +2 by +0.44 eV and −2 by -0.35 eV, so the values aren't converged to better than that. In a cell of twice the area, charge 0 relaxed to other bonds, which is part of its change there. "}]}]}